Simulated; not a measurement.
{"formula": "BaGeSe2", "space_group": "Pmc2_1", "property": "dielectric response", "method": {"name": "r²SCAN perturbation theory for the field, and r²SCAN+rVV10 finite displacements for the vibrations, at 0 K", "program": "dft", "known_error": "In our tests against measurements, in r²SCAN, electronic permittivities of main-group and closed-shell compounds were typically 4% too high (65 crystals), and static ones under 20 were 4% off (85, mostly measured at room temperature)."}, "notes": ["In our tests on crystals that have gaps under 1.5 eV and no Pb or Bi, the electronic permittivity was up to 40% off.", "The indices and the reflectance, at normal incidence, hold well below the gap and above the vibrations, and the polarisability is by Clausius and Mossotti's relation. A single permittivity is a mean over directions, and the single index and the reflectance follow from the mean electronic permittivity. The principal indices are listed lowest first, and the birefringence is their spread.", "Tensors have x along a and y in the plane of a and b, and a Born tensor is that of the atom at its site's listed position, with a row for each direction of the field. An element's sites are numbered in the structure's order.", "The listed frequencies are harmonic, at Γ and transverse, with each degenerate set given once. Stability away from Γ wasn't calculated.", "The static permittivity is for a cell that keeps its shape, so it leaves out any part from a piezoelectric strain."], "caution": "Some of these results are doubtful; see the notes after them.", "structure": {"cell": {"a": 4.284, "b": 4.554, "c": 11.793}, "sites": [["Ba", "2a", 0, 0.2101, 0], ["Ge", "2b", 0.5, 0.3822, 0.2296], ["Se", "2a", 0, 0.277, 0.716], ["Se", "2b", 0.5, 0.2936, 0.43]], "relaxed_in": "r²SCAN+rVV10", "starting_structure": "a calculated one from the Open Quantum Materials Database"}, "values": {"static_permittivity": 19.0, "electronic_permittivity": 8.36, "ionic_permittivity": 10.6, "refractive_index": 2.89, "principal_refractive_indices": [2.659, 2.709, 3.265], "birefringence": 0.605, "reflectance_below_the_gap": 0.236, "electronic_polarisability_Å3_per_formula_unit": 19.5, "static_permittivity_tensor": [[33.9, 0, 0], [0, 10.7, 0], [0, 0, 12.4]], "electronic_permittivity_tensor": [[10.7, 0, 0], [0, 7.34, 0], [0, 0, 7.07]], "born_charges_e": [{"site": "Ba", "mean": 2.64, "tensor": [[2.23, 0, 0], [0, 2.74, -0.2], [0, 0.09, 2.95]]}, {"site": "Ge", "mean": 2.13, "tensor": [[3.88, 0, 0], [0, 0.96, -0.8], [0, -0.76, 1.55]]}, {"site": "Se1", "mean": -2.65, "tensor": [[-4.44, 0, 0], [0, -1.79, -0.08], [0, -0.15, -1.71]]}, {"site": "Se2", "mean": -2.12, "tensor": [[-1.68, 0, 0], [0, -1.91, 0.28], [0, 0.27, -2.78]]}], "infrared_active_frequencies_cm-1": [49, 55, 70, 72, 87, 101, 101, 104, 129, 130, 142, 150, 154, 171, 173, 254, 269], "permittivity_that_each_adds": [0.02, 0.03, 1.48, 0.09, 0.2, 1.03, 5.78, 0.0, 0.39, 0.17, 0.47, 0.29, 0.02, 0.07, 0.34, 0.23, 0.03], "other_optical_frequencies_cm-1": [46, 59, 97, 143], "highest_polar_longitudinal_frequency_cm-1": 271}, "ground_state": {"method": "r²SCAN+rVV10", "program": "dft", "energy_above_hull_meV_per_atom": 82, "magnetic_order": "none"}, "notes_on_the_results": {"notes": ["The least direct gap is only 1.09 eV in r²SCAN+rVV10, whose gaps are usually too narrow, so the electronic permittivity and the figures that grow with it may be too large. In our tests r²SCAN's ε∞ was 7% above measurement in GaAs, but 29% in Cu₂O, whose band edge has d states.", "Of the 10.6 that the ions add to the mean permittivity, 5.78 comes from the vibration at 101 cm⁻¹ (kinetic energy 67% Ge and 31% Se), 1.48 from that at 70 cm⁻¹ (58% Se, 29% Ba and 13% Ge) and 1.03 from that at 101 cm⁻¹ (51% Ba, 33% Se and 16% Ge). The polar vibrations' mean frequency, weighted by what each adds and taken over inverse squares, is 98 cm⁻¹.", "The lowest optical vibration's kinetic energy is 51% Ba and 45% Se, and the highest one's 53% Ge and 46% Se.", "The remaining notes are on the crystal's structure and ground state.", "At its size, the gap in r²SCAN+rVV10 is typically 20 to 40% too narrow, by our tests, and can be under half the real one."]}, "run_times": {"this_property": ["r²SCAN+rVV10 finite-difference Γ-point phonons with their ground state (8 atoms, 100 k-points): 89 s on 16 vCPUs (Intel Xeon).", "r²SCAN DFPT permittivity and Born charges with their ground state (8 atoms, 100 k-points, 400-point k-mesh for the density and further k-points of its own for the field's response): 80 s on 16 vCPUs (AMD EPYC).", "Together these used 45 vCPU-minutes."]}}